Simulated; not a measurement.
{"formula": "Mn3Fe3(PO4)4", "space_group": "P2_1", "property": "refractive index and optical absorption", "method": {"name": "r²SCAN+U by independent particles, moved to HSE06's gap, without excitons, local fields, phonons or spin–orbit coupling", "program": "dft", "known_error": "We have no test on magnets, and in our tests on 54 other crystals with direct gaps over 1.2 eV, it missed the refractive index measured below the gap by 3% on average."}, "notes": ["In a magnet one shift for all transitions is crude, and those within an ion's own shell, which colour many such crystals, are missing.", "The onsets share the error of HSE06's gap. In our tests on 44 magnetic insulators of 3d metals, HSE06 missed the measured gap, mostly an edge of absorption, by 0.7 eV on average, and was usually too wide.", "The remaining notes are on the crystal's structure and ground state.", "In our tests on oxides, the gap in r²SCAN with a U missed measured ones by 0.5 eV on average, and was about as often too wide as too narrow.", "r²SCAN+U can choose the wrong magnetic order, or give one to a crystal that really has none."], "caution": "The crystal's structure or ground state is in some doubt; see the notes after the results.", "values": {"refractive_index_at_long_wavelengths": 1.73, "electronic_permittivity": 3.0, "refractive_index_at_589_nm": 1.75, "refractive_index_at_589_nm_by_polarisation": {"along b": 1.75, "at 35° from a": 1.75, "at 25° from c": 1.76}, "birefringence_at_long_wavelengths": 0.01, "birefringence_at_589_nm": 0.01, "abbe_number": 49, "onset_of_direct_absorption_at_1_per_μm_eV": 4.57, "onset_above_band_gap_eV": 0.61, "onset_of_direct_absorption_at_10_per_μm_eV": 6.19, "direct_absorption_at_589_nm_per_μm": 0, "efficiency_of_an_ideal_solar_cell_0.5_μm_thick_by_direct_absorption_percent": 0.0}, "structure": {"cell": {"a": 6.271, "b": 11.28, "c": 8.862, "beta": 99.65}, "sites": [["Mn", "2a", 0.0794, 0, 0.2219], ["Mn", "2a", 0.3964, 0.5359, 0.5631], ["Mn", "2a", 0.4144, 0.8394, 0.7708], ["Fe", "2a", 0.123, 0.3056, 0.4257], ["Fe", "2a", 0.1307, 0.6157, 0.1351], ["Fe", "2a", 0.3711, 0.2248, 0.863], ["P", "2a", 0.0569, 0.3354, 0.103], ["P", "2a", 0.1389, 0.0572, 0.5908], ["P", "2a", 0.3623, 0.7822, 0.4065], ["P", "2a", 0.445, 0.5067, 0.8943], ["O", "2a", 0.0119, 0.4612, 0.0343], ["O", "2a", 0.0763, 0.2466, 0.9754], ["O", "2a", 0.0715, 0.4827, 0.4324], ["O", "2a", 0.1259, 0.1404, 0.7277], ["O", "2a", 0.1155, 0.7961, 0.8031], ["O", "2a", 0.1419, 0.13, 0.4428], ["O", "2a", 0.1597, 0.8567, 0.3629], ["O", "2a", 0.2381, 0.508, 0.7733], ["O", "2a", 0.2647, 0.3373, 0.2246], ["O", "2a", 0.3465, 0.9842, 0.6229], ["O", "2a", 0.3556, 0.7171, 0.5593], ["O", "2a", 0.3808, 0.0484, 0.1971], ["O", "2a", 0.3757, 0.6903, 0.2781], ["O", "2a", 0.4231, 0.3526, 0.5761], ["O", "2a", 0.4262, 0.5935, 0.0249], ["O", "2a", 0.4901, 0.3799, 0.9608]], "relaxed_in": "r²SCAN+U (U = 1.7 eV on Mn and 2.5 eV on Fe)", "starting_structure": "a calculated one from the Materials Project"}, "ground_state": {"method": "r²SCAN+U", "program": "dft", "energy_above_hull_meV_per_atom": 11, "magnetic_order": "ferrimagnetic", "kind_of_order_is_decided_in_this_method": false}, "notes_on_the_results": {"notes": ["Every transition is moved up by 0.69 eV, which makes the least direct gap 3.97 eV, as in HSE06. That is also its band gap, to within 0.02 eV.", "The transition across r²SCAN+U's least direct gap, at Γ, is forbidden or nearly so: its Kane energy 2|p|²/m is under 0.01 eV. The first transition at that point whose mean Kane energy is 1 eV or more lies 2.85 eV higher.", "Direct absorption that is under 1 per μm, but can still matter in a thick piece, begins at the least direct gap of 3.97 eV.", "Some polarisation reaches 1 per μm at 4.45 eV, and at 4.62 eV all of them do, a spread of 0.17 eV. The first polarisation lies at 24° from c and the last at 29° from a, 86° apart. In between, the strongest absorption falls back to 1.2 per μm, at 4.52 eV.", "The remaining notes are on the crystal's structure and ground state.", "The magnetic order is undecided, since the lowest states are too close to rank with confidence."]}, "run_times": {"this_property": ["HSE06 single point with band energies (52 atoms, 12 k-points, bands at 8 k-points, spin-polarised): 2.9 min on 32 vCPUs (AMD EPYC).", "r²SCAN+U single point with independent-particle optics (52 atoms, 72 k-points, 36-point k-mesh for the optics, 410 bands, k·p interpolation between the k-points, spin-polarised): 5.7 min on 16 vCPUs (AMD EPYC).", "r²SCAN+U single point with independent-particle optics (52 atoms, 72 k-points, 1 k-point for the optics, 137 empty bands, spin-polarised): 17 min on 16 vCPUs (Intel Xeon).", "Together these used 7.5 vCPU-hours."]}}